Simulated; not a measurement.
{"formula": "K2AgVS4", "space_group": "Fddd", "property": "relaxed structure and ground state", "method": {"name": "LAK", "program": "VASP 6.6.1", "in_general": "The crystal is relaxed with density functional theory in VASP, a plane-wave PAW code, using LAK, a meta-GGA functional, with spin. DFT starts from a learned potential's guess (PET-MAD or PET-OMat) where that lies near the starting structure, and from the starting structure too where the guess goes far. A few collinear magnetic orders are tried wherever a moment survives, and the relaxation keeps the starting symmetry unless such an order lowers it. All this is at 0 K, for perfectly ordered crystals, without zero-point energy, spin–orbit coupling, a Hubbard U or long-range dispersion forces. VASP gives the energies, forces and stresses, and our own optimiser moves the atoms and the cell, with the stress corrected for the finite cutoff."}, "structure": {"origin_choice": 2, "cell": {"a": 5.943, "b": 13.054, "c": 22.008}, "sites": [["K", "16g", 0.125, 0.125, 0.443], ["Ag", "8a", 0.125, 0.125, 0.125], ["V", "8b", 0.125, 0.125, 0.625], ["S", "32h", 0.0729, 0.2741, 0.9332]], "relaxed_in": "LAK", "starting_structure": "a measured one from the Crystallography Open Database", "before_relaxation": {"space_group": "Fddd", "origin_choice": 2, "cell": {"a": 5.807, "b": 12.939, "c": 22.296}, "sites": [["K", "16g", 0.125, 0.125, 0.4442], ["Ag", "8a", 0.125, 0.125, 0.125], ["V", "8b", 0.125, 0.125, 0.625], ["S", "32h", 0.0781, 0.2739, 0.9324]]}}, "values": {"volume_Å3_per_atom": 26.68, "density_g_per_cm3": 2.84, "formation_energy_eV_per_atom": -1.14, "band_gap_eV": 1.67, "least_direct_gap_eV": 1.75, "magnetic_order": "none"}, "measured": ["Measured at an unlisted temperature: a = 5.807 Å, b = 12.939 Å and c = 22.296 Å (Bensch and Dürichen, Chemische Berichte, 1996; COD 1509426). The relaxed volume is 1.9% larger. In the measured cell, the relaxed fractional coordinates put every atom within 0.04 Å of its measured place."], "notes_on_the_results": {"notes": ["Relaxed K₂AgVS₄: space group Fddd, 16 atoms in the primitive cell, 26.68 Å³ per atom, 2.84 g/cm³", "Neighbours: K has 8 S (6 at 3.25 to 3.40 and 2 at 3.82 Å). Ag has 4 S at 2.57 Å and 2 V at 2.97 Å [AgS₄ tetrahedron, angles 91 to 120°]. V has 4 S at 2.18 Å and 2 Ag at 2.97 Å [VS₄ tetrahedron, angles 106 to 115°]. S has 1 V at 2.18 Å, 1 Ag at 2.57 Å (V–S–Ag 77°) and 4 K (3 at 3.25 to 3.40 and 1 at 3.82 Å). The shortest K–Ag distance is 3.89 Å and K–V 3.89 Å.", "Formation energy: −1.140 eV per atom, from bcc K (space group Im-3m), fcc Ag (space group Fm-3m), bcc V (space group Im-3m, antiferromagnetic in LAK, unlike the real metal) and orthorhombic S₈ (space group Fddd).", "Magnetism: no moments survive from a start with parallel spins.", "Band gap (LAK): 1.67 eV, indirect, from a point near k = (0.49, 0, 0) to Γ. The least direct gap is 1.75 eV, at a point near k = (0.49, 0, 0). Here k is in the reciprocal axes of the conventional cell."]}, "run_times": {"this_calculation": ["VASP, LAK single point (16 atoms, 15 k-points, spin-polarised, light settings): 5.1 min on 4 vCPUs (Intel Xeon).", "VASP, LAK single point (16 atoms, 75 k-points): 3.2 min on 16 vCPUs (Intel Xeon).", "The learned potential PET-OMat, finite-difference Hessian to precondition DFT's relaxation (16 atoms): 10 s on 4 vCPUs (AMD EPYC).", "VASP, LAK relaxation (16 atoms, 15 k-points, 5 steps): 4.7 min on 16 vCPUs (AMD EPYC).", "VASP, LAK single point with band energies (16 atoms, 20 k-points, bands at 91 k-points): 8.9 min on 16 vCPUs (AMD EPYC).", "Together these used 4.8 vCPU-hours."]}}